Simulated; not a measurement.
{"formula": "V2Fe2Co2GaAl", "space_group": "P-4m2", "property": "Bader charges", "method": {"name": "r²SCAN, with Bader's analysis of the density", "program": "our DFT code", "known_error": "In our tests on over 100 crystals, our DFT code's and VASP's mean charges of an element differed by 0.01 e in the median, and by about 0.3 e at most, in perchlorates, where our DFT code's match a calculation with all the electrons."}, "notes": ["A Bader charge is not an oxidation state: in a salt it's usually smaller, and in an alloy it also counts how the atoms share the space.", "Our own script averages the atoms' charges, and gives any maximum of the density on a bond between two like atoms of a non-metal or metalloid to those atoms.", "Electrons between the atoms, as in an electride, count as an atom's unless the density has a maximum there.", "The remaining notes are on the crystal's structure and ground state.", "r²SCAN puts the magnetic metals Cr, Fe and Co too low in energy beside many of their compounds, so one that has been made can seem unstable, most of all where that element is among its competing phases.", "r²SCAN can give a metal moments that are too large, or that the real one lacks, and can choose the wrong order."], "caution": "The crystal's structure or ground state is in some doubt; see the notes after the results.", "structure": {"cell": {"a": 4.033, "c": 5.81}, "sites": [["V", "1a", 0, 0, 0], ["V", "1c", 0.5, 0.5, 0.5], ["Fe", "2g", 0, 0.5, 0.2506], ["Co", "2g", 0, 0.5, 0.7487], ["Ga", "1b", 0.5, 0.5, 0], ["Al", "1d", 0, 0, 0.5]], "relaxed_in": "r²SCAN", "starting_structure": "a calculated one from the Open Quantum Materials Database"}, "values": {"mean_charges_e": {"V": 0.97, "Fe": -0.86, "Co": -0.98, "Ga": -0.04, "Al": 1.8}, "mean_basin_volumes_Å3": {"V": 9.8, "Fe": 14.1, "Co": 14.2, "Ga": 12.4, "Al": 5.8}}, "ground_state": {"method": "r²SCAN", "program": "our DFT code", "energy_above_hull_meV_per_atom": 23, "magnetic_order": "antiferromagnetic"}, "notes_on_the_results": {"notes": ["The remaining notes are on the crystal's structure and ground state.", "In its magnetic order, a distortion strains the crystal by up to 1.9%, which is averaged out in the structure that is given."]}, "run_times": {"this_property": ["Our DFT code, r²SCAN single point with Bader charges (16 atoms, 432 k-points, spin-polarised): 1.9 min on 16 vCPUs (AMD EPYC)."]}}